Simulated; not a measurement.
{"formula": "ZrCuGeAs", "space_group": "P4/nmm", "property": "orbital make-up of the electronic states", "method": {"name": "r²SCAN, with Löwdin's projections of the states", "program": "our DFT code", "known_error": "In our tests on 61 crystals, our DFT code and VASP agreed within 0.05 eV on a centre and 1 point on a share nine times in ten, but another choice of orbitals often changes a share by 10 to 60% of itself, and typically moves a centre by 0.1 eV, or by 0.3 for an early metal's d and 0.7 for a metal's p."}, "notes": ["Our DFT code projects the states on free atoms' orbitals, made orthogonal by Löwdin's method, and our own script averages over energy, so counts and shares are approximate.", "A shell's centre is the mean energy of the middle 80% of its filled states, over all its element's atoms, and its marks are the means around their 10% and 90% points. Its count includes its share of the bonds, so a formally empty shell has one too.", "Energies are from the Fermi level, and states are counted down to −12 eV, or −17 for Zr 4d, Ge 4s, Ge 4p, As 4s and As 4p. A shell may have gaps between its marks, so its centre is a mean and needn't be a level. Weight in a distant band can pull a mark far out, and the centre too.", "Densities of states are of both spins, and are converged to about 5%, except beside narrow peaks and in dips. Those at the Fermi level are averaged over about 0.1 eV, so beside a steep edge they take in its tail.", "The rest of the states lies in shells that aren't named, such as most elements' outer s, or in no orbital, as between the atoms. Most metals' empty p shells aren't projected on, so their neighbours' counts and shares take in part of that weight."], "values": {"filled_shells": {"Zr 4d": {"electrons_per_atom": 3.2, "centre_eV": -3.07, "lower_mark_eV": null, "upper_mark_eV": -1.0}, "Cu 3d": {"electrons_per_atom": 9.7, "centre_eV": -3.75, "lower_mark_eV": -5.1, "upper_mark_eV": -2.4}, "Ge 4s": {"electrons_per_atom": 1.3, "centre_eV": -9.01, "lower_mark_eV": -12.0, "upper_mark_eV": -4.2}, "Ge 4p": {"electrons_per_atom": 2.8, "centre_eV": -3.77, "lower_mark_eV": null, "upper_mark_eV": -1.4}, "As 4s": {"electrons_per_atom": 1.6, "centre_eV": -12.31, "lower_mark_eV": -13.1, "upper_mark_eV": -8.2}, "As 4p": {"electrons_per_atom": 4.0, "centre_eV": -4.34, "lower_mark_eV": -6.6, "upper_mark_eV": -1.5}}, "states_at_the_fermi_level_per_eV_per_atom": 0.14, "mean_states_per_eV_per_atom_in_ranges_from_the_fermi_level": {"−1.5 to 0 eV": 0.26, "−0.3 to 0 eV": 0.089, "0 to 0.3 eV": 0.18, "0 to 1.5 eV": 0.36}, "shares_at_the_fermi_level_percent": {"Zr 4d": 49, "Ge 4p": 19, "As 4p": 14, "Cu 3d": 6, "Ge 4s": 4, "As 4s": 1, "the rest": 7}, "states_at_the_fermi_level_per_eV_per_atom_of_its_element": {"Zr 4d": 0.27, "Cu 3d": 0.032, "Ge 4s": 0.019, "Ge 4p": 0.1, "As 4s": 0.003, "As 4p": 0.077}}, "structure": {"origin_choice": 2, "cell": {"a": 3.712, "c": 9.669}, "sites": [["Zr", "2c", 0.25, 0.25, 0.2733], ["Cu", "2a", 0.75, 0.25, 0], ["Ge", "2b", 0.75, 0.25, 0.5], ["As", "2c", 0.25, 0.25, 0.8262]], "relaxed_in": "r²SCAN", "starting_structure": "a calculated one from the Materials Project"}, "ground_state": {"method": "r²SCAN", "program": "our DFT code", "energy_above_hull_meV_per_atom": 2, "magnetic_order": "none"}, "notes_on_the_results": {"notes": ["Part of Zr 4d lies far down, among the s bands, which pull its lower mark down to −8.1 eV, so that isn't given as a value.", "Part of Ge 4p lies far down, among the s bands, which pull its lower mark down to −9.3 eV, so that isn't given as a value.", "Within 1.5 eV of the Fermi level the density of states, per eV and atom and averaged over about 0.1 eV, is highest (0.53) at the lower end of that range. Within 1.5 eV of the Fermi level it is lowest (0.085) at −0.10 eV."]}, "run_times": {"this_property": ["Our DFT code, r²SCAN single point with density of states (8 atoms, 400 k-points, 2,268-point k-mesh for the density of states): 11 s on 16 vCPUs (AMD EPYC)."]}}